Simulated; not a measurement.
{"formula": "Na3Ni2GaO6", "space_group": "C2/m", "property": "relaxed structure and formation energy", "method": {"name": "r²SCAN+U (U = 2.4 eV on Ni)", "program": "dft", "known_error": "On oxides and halides with a U in our tests, it missed measured formation enthalpies by 0.03 eV per atom and volumes by 1% on average. Its competing phases and elements may have used any of our builds. Put on one zero, their energies agreed within 0.13 meV per atom in nine of ten, but about one magnetic run in fifty ended in another state."}, "notes": ["A learned potential took the relaxation's first steps, and DFT finished it. No distortion of lower symmetry was looked for, except any that an order of spins or orbitals brings, so the crystal may be unstable against one.", "The hull is built from a list of measured and predicted phases of these elements, in the same method. Most of those were relaxed by a learned potential and then loosely by DFT, which in a few left the potential's cell as it was.", "The energies of the metals with a U, and of O₂, F₂ and Cl₂, each have a shift that is fitted to measured formation enthalpies.", "A label such as Na1 counts that element's sites, in the structure's order.", "The formation energy is relative to bcc Na, Ni's fitted energy, α-Ga and O₂'s fitted energy.", "Our list of phases has no other structure of this formula, so none was compared.", "Its gap is called direct or indirect in the zone of the magnetic cell, which is twice as large as the crystal's primitive cell and folds its bands.", "In our tests on oxides, the gap in r²SCAN with a U missed measured ones by 0.5 eV on average, and was about as often too wide as too narrow.", "r²SCAN+U can choose the wrong magnetic order, or give one to a crystal that really has none."], "caution": "Some of these results are doubtful; see the notes after them.", "structure": {"cell": {"a": 5.297, "b": 8.601, "c": 5.595, "beta": 110.2}, "sites": [["Na", "2a", 0, 0, 0], ["Na", "4g", 0, 0.3313, 0], ["Ni", "4h", 0, 0.1673, 0.5], ["Ga", "2d", 0, 0.5, 0.5], ["O", "4i", 0.2195, 0, 0.6922], ["O", "8j", 0.2166, 0.3299, 0.7006]], "relaxed_in": "r²SCAN+U (U = 2.4 eV on Ni)", "before_relaxation": {"source": "a calculated one from the Alexandria database", "space_group": "C2/m", "cell": {"a": 5.372, "b": 8.718, "c": 5.679, "beta": 110.26}, "sites": [["Na", "2a", 0, 0, 0], ["Na", "4g", 0, 0.3311, 0], ["Ni", "4h", 0, 0.1676, 0.5], ["Ga", "2d", 0, 0.5, 0.5], ["O", "4i", 0.2176, 0, 0.6923], ["O", "8j", 0.2163, 0.33, 0.7004]]}}, "values": {"formation_energy_eV_per_atom": -1.608, "energy_above_hull_meV_per_atom": 9, "band_gap_eV": 0.82, "gap_is_direct": false, "least_direct_gap_eV": 0.93, "density_g_per_cm3": 4.89, "volume_Å3_per_atom": 9.97, "magnetic_order": "antiferromagnetic", "kind_of_order_is_decided_in_this_method": true, "net_moment_μB_per_formula_unit": 0.0, "dimensions_of_bonding": 3, "is_polar": false, "nearest_neighbours_Å": {"Ni–O": 1.91, "Ga–O": 1.96, "Na–O": 2.29}, "neighbours": {"Na1": "6 O (4 at 2.34 and 2 at 2.39 Å) [NaO₆ octahedron, angles 77 to 103°]", "Na2": "6 O (2 at 2.29, 2 at 2.33 and 2 at 2.35 Å) [NaO₆ octahedron, angles 75 to 105°]", "Ni": "6 O (2 at 1.91, 2 at 1.93 and 2 at 2.16 Å) [NiO₆ octahedron, uneven bonds, angles 83 to 96°]", "Ga": "6 O (4 at 1.96 and 2 at 2.11 Å) [GaO₆ octahedron, angles 83 to 97°]", "O1": "2 Ni at 1.93 Å, 1 Ga at 2.11 Å and 3 Na (2 at 2.35 and 1 at 2.39 Å)", "O2": "2 Ni at 1.91 and 2.16 Å, 1 Ga at 1.96 Å and 3 Na (1 at 2.29, 1 at 2.33 and 1 at 2.34 Å)"}, "shortest_distances_of_other_pairs_Å": {"Na–Na": 2.85, "Ni–Ga": 2.86, "Ni–Ni": 2.88, "Na–Ni": 3.12, "Na–Ga": 3.12}, "lowest_mixture_of_other_formulas": [{"formula": "NaNiO2", "space_group": "C2/m", "share_of_atoms": 0.667, "formation_energy_eV_per_atom": -1.359, "structure_is_from": "the Materials Project"}, {"formula": "NaGaO2", "space_group": "Pna2_1", "share_of_atoms": 0.333, "formation_energy_eV_per_atom": -2.134, "structure_is_from": "the Materials Project"}], "energy_above_that_mixture_meV_per_atom": 9}, "notes_on_the_results": {"notes": ["Through its 6 O, each Na shares edges with 6 Na, 4 Ni and 2 Ga, and corners with 4 Ni and 2 Ga. Through its 6 O, Ni shares edges with 6 Na, 3 Ni and 3 Ga, and corners with 6 Na. Through its 6 O, Ga shares edges with 6 Na and 6 Ni, and corners with 6 Na.", "Occupations of the d shells' natural orbitals, out of 1 for each spin, with U = 2.4 eV on Ni: Ni, majority 1.00 × 3, 0.99, 0.61 and minority 1.00 × 3, 0.35, 0.23.", "The electrons with a U may settle in several states, and this is the lowest that a search found in this cell."]}, "run_times": {"relaxation_and_ground_state": ["The learned potential PET-OMat, first guess at the structure, which DFT may not use (12 atoms): 12 s on 4 vCPUs (AMD EPYC).", "r²SCAN+U single point, 12 runs: from 7 s (12 atoms, 84 k-points, spin-polarised) to 23 s (12 atoms, 100 k-points, spin-polarised, light settings) on 4 vCPUs, summing to 3.1 min.", "r²SCAN+U single point, 14 runs (spin-polarised): from 4 s (24 atoms, 50 k-points, light settings) to 29 s (24 atoms, 180 k-points) on 16 vCPUs, summing to 2.4 min.", "r²SCAN+U search for the lowest filling of the orbitals, 3 runs (spin-polarised, light settings): from 8 s (12 atoms, 3×3×3 k-mesh) to 16 s (24 atoms, 12 k-points) on 4 vCPUs, summing to 40 s.", "r²SCAN+U relaxation (12 atoms, 180 k-points, spin-polarised, 7 steps): 24 s on 16 vCPUs (Intel Xeon).", "r²SCAN+U single point with band energies, 2 runs (24 atoms, 180 k-points, spin-polarised): 24 s (bands at 18 k-points) and 60 s (bands at 172 k-points) on 16 vCPUs (Intel Xeon).", "Together these used 84 vCPU-minutes."]}}